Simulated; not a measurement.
{"step": "TiBr2* + H* → TiBr* + HBr*", "face": "Al₃Ti(110)", "about": "Part of a network of reactions for the thermal atomic layer deposition of Al3Ti on itself. The slab was cut from the crystal at rev-vdW-DF2's lattice (a = 3.833, c = 8.610 Å), and is 8.1 Å thick, with its lowest 57% of atoms held and Al outermost. In rev-vdW-DF2 it had the lowest surface energy of 23 endings of 9 low-index faces that aren't polar, each in its smallest cell, at chemical potentials midway between those of the film's equilibria with its two neighbouring solids. In rev-vdW-DF2's tests of this slab with Cl, CO and an adatom, a finer k-mesh than the energies' moved an energy of adsorption by up to 0.03 eV (1.9%), a wider cell (where the site was the same) by 0.007 eV (0.5%), and more held layers by 0.07 eV (4.5%), where the percentages are of those energies' mean size.", "method": "Plane-wave PAW DFT in our DFT code. rev-vdW-DF2 made the structures and vibrations, from starts that learned potentials proposed, and r²SCAN+rVV10, optB88-vdW and RPBE are single points on those structures. optB88-vdW is close kin to rev-vdW-DF2, so their agreement shows little, and RPBE has no dispersion, so it binds large fragments too weakly. A star marks what is adsorbed. Each fragment is alone in its cell on a clean face, where a film that grows is crowded and rough. Energies are electronic, with no zero-point energy unless they say so. The slab is Al66Ti18, with its lowest 48 atoms held, in a cell of 1.40 nm² by 25 Å, with a dipole correction. Its k-mesh is 2×2 shifted for structures and 3×3 shifted for energies, which are extrapolated from a Gaussian smearing of 0.2 eV. Each energy had a search for lower electronic states. rev-vdW-DF2's also tested for a magnet, and the other methods have spin only where it found one. Wavenumbers are with the slab held still, so by the reduced mass the stretch of a bond to one of its atoms is too low, by up to about half where that atom is much the lighter. Reactants and products are each at their lowest found, and apart, from runs that aren't among those timed here. Atoms count as bonded within 1.22 times the sum of their covalent radii plus 0.1 Å, and hollows of different stacking aren't told apart.", "search": "The learned potential PET-MAD began 18 scans and 40 guesses with the bonds half made, and refined the lowest, which it also tried at 24 other places. Another learned potential climbed from 32 copies of the lowest tops. DFT tried 2 of the lowest paths, and a lower one may exist. Moves between sites and conformers are taken to be faster than the step. One calculator jumped between all these structures, which is the likely cause of any warning on its trajectory's energy.", "known_errors": ["Against 15 barriers of small molecules on Ru, Rh, Ir and NiAl, derived from measurements (three are those of functionals that match molecular beams, one of them RPBE), the mean absolute error was 0.41 eV (46% of the mean size) in rev-vdW-DF2, 0.50 (55%) in r²SCAN+rVV10, 0.35 (39%) in optB88-vdW and 0.16 (18%) in RPBE. On average rev-vdW-DF2 put the 7 from the gas 0.56 eV (77%) too low, the 5 splittings on the surface 0.29 eV (31%) too low and the 3 recombinations 0.28 eV (22%) too high. In rev-vdW-DF2, 29 differences between them of over 0.2 eV (0.87 on average) were 58% off, and 86% had the right sign. So rev-vdW-DF2 missed our pass mark (0.2 eV and 25%, with differences under 50% off and 85% right in sign). RPBE met it. Trends between faces are barely tested. No measured case had a halogen, a precursor or a large ligand, or was on Mo or a silicide.", "In all 26 whole reactions that were checked against tabulated enthalpies (of metal halides, carbonyls and RuO₄), all four methods put the way from the gaseous precursor to the film too far uphill, by a mean 1.6 to 1.9 eV a molecule (47% to 57% of the mean size). Their spread doesn't show this error, and how it's shared among the steps is unknown.", "A random 162 steps were searched again on PET-MAD alone, about three times as hard and from another seed. In rev-vdW-DF2 its top was over 0.1 eV lower (about 14% of a typical barrier) in 24, and that much higher in 11. Only 10 of the lower ones were converged saddles that lead to the products, and those were at most 0.5 eV lower.", "As a test of the program alone, VASP made r²SCAN+rVV10 single points on the same structures for 1099 steps of smaller fragments without spin. Its barriers differed from our DFT code's by a mean 0.004 eV (0.6% of their mean size), and by at most 0.03."], "outcome": "The top is a saddle that was converged on DFT's forces, with a negative curvature along its mode. DFT relaxations from its two sides gave the structures before and after it. Those could stop at 0.05 eV/Å, so either may be a shelf and no true minimum.", "top_above_the_reactants_eV": {"rev-vdW-DF2": 2.16, "r²SCAN+rVV10": 2.14, "optB88-vdW": 2.18, "RPBE": 1.78, "range": "0.40 eV, 19% of their mean size (0.04 eV without RPBE)"}, "reaction_energy_eV": {"rev-vdW-DF2": 2.0, "r²SCAN+rVV10": 2.05, "optB88-vdW": 2.03, "RPBE": 1.58, "range": "0.47 eV, 25% of their mean size (0.05 eV without RPBE)", "signs": "agree"}, "rates": {"about": "By transition-state theory, at kT/h over the highest in free energy of the top and the two sides, with no tunnelling, diffusion or count of equivalent paths. Where two fragments meet, a constant is per site, and is to be multiplied by both coverages. The adsorbate's atoms vibrate harmonically on a rigid slab, with imaginary modes and those under 50 cm⁻¹ raised to that, which understates the entropy of what is loosely bound.", "°C": [200, 300, 400], "forward": {"rev-vdW-DF2_zero_point_change_to_the_top_eV": -0.01, "rev-vdW-DF2_prefactor_over_the_top_at_300_°C_per_s": "2.0e+13", "log10_rate_constant_per_s": {"rev-vdW-DF2": [-9.8, -5.7, -2.8], "r²SCAN+rVV10": [-9.6, -5.5, -2.7], "optB88-vdW": [-10.0, -5.9, -2.9], "RPBE": [-5.7, -2.3, 0.1], "range": [4.3, 3.6, 3.0], "range_without_RPBE": [0.4, 0.4, 0.2]}}, "backward": {"rev-vdW-DF2_zero_point_change_to_the_top_eV": 0.01, "rev-vdW-DF2_prefactor_over_the_top_at_300_°C_per_s": "1.8e+12", "log10_rate_constant_per_s": {"rev-vdW-DF2": [10.4, 10.7, 11.0], "r²SCAN+rVV10": [11.1, 11.3, 11.5], "optB88-vdW": [10.4, 10.8, 11.0], "RPBE": [10.0, 10.4, 10.7], "range": [1.1, 0.9, 0.8], "range_without_RPBE": [0.7, 0.6, 0.5]}}}, "in_rev-vdW-DF2": {"apart": {"TiBr2*": "Ti to 4 Al and 1 Ti; Br to 1 Al (×2)", "H*": "H to 2 Al and 1 Ti", "TiBr*": "Ti to 5 Al", "HBr*": "no bond to the slab"}, "along_the_path": {"before": {"eV_against_the_top_on_the_structures_mesh": -1.94, "parting_Ti1–Br2_Å": 2.5, "forming_Br2–H4_Å": 2.79, "bonded": "Ti to 5 Al; Br to 1 Al (×2); H to 2 Al and 1 Ti"}, "top": {"eV_against_the_top_on_the_structures_mesh": 0.0, "parting_Ti1–Br2_Å": 3.39, "forming_Br2–H4_Å": 1.45, "bonded": "Ti to 5 Al"}, "after": {"eV_against_the_top_on_the_structures_mesh": -0.14, "parting_Ti1–Br2_Å": 4.84, "forming_Br2–H4_Å": 1.47, "bonded": "Ti to 5 Al"}}, "at_the_top": {"bonds_to_the_slab_Å": {"Ti1–Al(s)": [2.65, 2.8, 2.81, 2.82, 2.83]}, "own_bonds_Å": {"Ti1–Br3": 2.41, "Br2–H4": 1.45}, "bader_charge_e": 0.38, "bader_charges_e": {"Ti1": 1.02, "Br2": -0.15, "Br3": -0.6, "H4": 0.12}, "work_function_eV": {"clean": 4.3, "with_it": 4.64}, "moment_of_the_cell_μB": 0.88, "largest_move_of_a_slab_atom_Å": 0.26, "wavenumbers_cm-1": "25i 8 14 40 45 103 120 160 231 266 325 2349", "structure_Å": "Ti1 0.00 0.00 1.29; Br2 0.26 -2.61 3.44; Br3 -0.18 1.02 3.47; H4 0.26 -3.74 2.53; Al(s) 0.01 0.00 -1.36; Al(s) -1.33 2.13 0.04; Al(s) 1.34 -2.14 0.00; Al(s) 1.34 2.13 0.04; Al(s) -1.33 -2.13 0.02"}}, "doubts": ["Some of these results are doubtful; see the notes after them."], "notes_on_the_results": {"doubts": ["TiBr* had the program's warning on its electronic state: unconfirmed state."]}, "run_times": ["a search for a fragment's poses with the learned potential PET-MAD (87 atoms): 311 s on 16 vCPUs (AMD EPYC).", "a search for a step's saddles with the learned potential PET-MAD (88 atoms): 1,530 s on 16 vCPUs (Intel Xeon).", "rev-vdW-DF2 search for a saddle and its ends in our DFT code, with the learned potential PET-MAD choosing the steps (88 atoms): 4,807 s on 16 vCPUs (AMD EPYC).", "rev-vdW-DF2 relaxation of a slab in our DFT code (84 atoms): 22 s on 16 vCPUs (AMD EPYC).", "rev-vdW-DF2 single point on a slab in our DFT code, with a search for lower electronic states, 3 runs (84 to 88 atoms): 16 to 228 s each on 16 vCPUs (AMD EPYC).", "r²SCAN+rVV10 single point on a slab in our DFT code, with a search for lower electronic states, 2 runs (84 to 88 atoms): 87 to 2,760 s each on 16 vCPUs (AMD EPYC, Intel Xeon).", "optB88-vdW single point on a slab in our DFT code, with a search for lower electronic states, 2 runs (84 to 88 atoms): 23 to 154 s each on 16 vCPUs (AMD EPYC).", "RPBE single point on a slab in our DFT code, with a search for lower electronic states, 2 runs (84 to 88 atoms): 21 to 529 s each on 16 vCPUs (AMD EPYC, Intel Xeon).", "searches for saddles and their ends with a learned potential, and not DFT (88 atoms): 19 s on one shared H100.", "rev-vdW-DF2 force constants of an adsorbate by finite differences in our DFT code (88 atoms): 350 s on 16 vCPUs (AMD EPYC)."]}